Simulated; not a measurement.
{"formula": "CsKAgF6", "space_group": "C2", "property": "electric field gradients and quadrupole couplings", "method": {"name": "r²SCAN", "program": "dft", "known_error": "In our tests on 74 crystals, none a known magnet or with a U, 83 quadrupole couplings lay typically 10% from the measured ones, but small ones can be far off, and in four salts with nearly degenerate d orbitals Fe's Mössbauer splittings were mostly 1.6 to 3 times too large."}, "notes": ["The gradients are for atoms at rest. Vzz is the tensor's principal value of largest size. A coupling is the size of eQVzz/h, for the isotope's tabulated quadrupole moment Q (Stone, IAEA, INDC(NDS)-0833, 2021). A site's number counts its element's sites in the structure's order.", "The gradients are those of the magnetic state, whose order, uneven filling of the orbitals or slight distortion can give a site a gradient or an asymmetry that the structure's symmetry forbids. Where it makes a site's atoms differ, the largest is given. An NQR line leaves out the hyperfine field of that order, which would split it.", "The remaining notes are on the crystal's structure and ground state.", "r²SCAN can choose the wrong magnetic order, or give one to a crystal that really has none."], "caution": "The crystal's structure or ground state is in some doubt; see the notes after the results.", "values": {"sites": {"Cs": {"Vzz_1e21_V_per_m2": -3.39, "asymmetry": 0.73, "isotope": "133Cs", "quadrupole_coupling_size_MHz": 0.281, "highest_NQR_line_MHz": 0.057}, "K": {"Vzz_1e21_V_per_m2": 2.73, "asymmetry": 0.18, "Vzz_axis": "at 69° to its shortest bond (to F)", "isotope": "39K", "quadrupole_coupling_size_MHz": 3.98, "highest_NQR_line_MHz": 2.0}, "Ag": {"Vzz_1e21_V_per_m2": -19.8, "asymmetry": 0.0}, "F1": {"Vzz_1e21_V_per_m2": 24.1, "asymmetry": 0.04}, "F2": {"Vzz_1e21_V_per_m2": 24.0, "asymmetry": 0.03}, "F3": {"Vzz_1e21_V_per_m2": 16.9, "asymmetry": 0.04}}}, "structure": {"cell": {"a": 6.456, "b": 10.674, "c": 5.902, "beta": 89.48}, "sites": [["Cs", "2a", 0, 0, 0], ["K", "2b", 0, 0.3245, 0.5], ["Ag", "2b", 0, 0.6665, 0.5], ["F", "4c", 0.1295, 0.5381, 0.318], ["F", "4c", 0.1311, 0.7944, 0.318], ["F", "4c", 0.239, 0.1689, 0.2901]], "relaxed_in": "r²SCAN", "starting_structure": "a calculated one from the Alexandria database"}, "ground_state": {"method": "r²SCAN", "program": "dft", "energy_above_hull_meV_per_atom": 56, "magnetic_order": "ferromagnetic", "kind_of_order_is_decided_in_this_method": false}, "notes_on_the_results": {"notes": ["The remaining notes are on the crystal's structure and ground state.", "The magnetic order is undecided, since the lowest states are too close to rank with confidence.", "Without a U, the gap in r²SCAN of a compound with moments on an open d shell can be several times too narrow."]}, "run_times": {"this_property": ["r²SCAN single point with electric field gradients (9 atoms, 192 k-points, spin-polarised): 24 s on 16 vCPUs (Intel Xeon)."]}}